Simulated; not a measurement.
{"formula": "MnZn5", "space_group": "Cm", "property": "altermagnetism and spin splitting", "method": {"name": "r²SCAN", "program": "dft", "known_error": "Its classing of a given order agreed with a second analysis for all 137 antiferromagnets in our tests, so it is as sure as the calculated order and structure."}, "notes": ["The remaining notes are on the crystal's structure and ground state.", "A non-collinear magnetic order, of which none was calculated, may be lower.", "r²SCAN can give a metal moments that are too large, or that the real one lacks, and can choose the wrong order."], "caution": "The crystal's structure or ground state is in some doubt; see the notes after the results.", "values": {"is_altermagnet": false, "largest_spin_moment_within_a_sphere_μB": 3.66}, "structure": {"cell": {"a": 9.989, "b": 2.738, "c": 6.416, "beta": 105.42}, "sites": [["Mn", "2a", 0, 0, 0], ["Zn", "2a", 0.0514, 0, 0.6093], ["Zn", "2a", 0.3313, 0, 0.6632], ["Zn", "2a", 0.3868, 0, 0.2682], ["Zn", "2a", 0.6653, 0, 0.3321], ["Zn", "2a", 0.7196, 0, 0.9401]], "relaxed_in": "r²SCAN", "starting_structure": "a calculated one from the Alexandria database"}, "ground_state": {"method": "r²SCAN", "program": "dft", "energy_above_hull_meV_per_atom": 33, "magnetic_order": "antiferromagnetic"}, "notes_on_the_results": {"notes": ["In the calculated order, spins are parallel out to 2.74 Å, and opposed in all of the Mn–Mn pairs at 5.18 Å and in none at 5.48 Å. The real crystal's pattern can be another.", "It isn't an altermagnet, since a translation takes one spin's atoms to the other's, which makes the two spins' bands the same at every k-point. None of the orders that were searched is one.", "The remaining notes are on the crystal's structure and ground state.", "Another structure of this formula, one from Alexandria in space group Cmmm, lies 21 meV per atom below the crystal."]}}